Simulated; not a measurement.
{"formula": "Bi2W3O10(TeO3)2", "space_group": "C2/c", "property": "phonon spectrum", "method": {"name": "harmonic phonons by finite displacements in r²SCAN", "program": "The DFT code for the forces and phonopy 4.13 for the interpolation, with our own scripts for the force constants and sums", "known_error": "In our tests of r²SCAN on insulators without moments, the highest optical frequency at Γ, without any longitudinal shift, was typically 1.3% from the measured one (91 crystals) and the entropy at 298 K 1.2% (62), with nine in ten within about 6 and 4%, but one soft polar mode was 30% too low."}, "notes": ["The force constants are from frozen waves at 6 distinct wavevectors, on a superlattice that is at least 11 Å across.", "The LO–TO splitting is from Born charges and ε∞ found by perturbation theory with r²SCAN.", "The sums over the modes are given whether or not the crystal survives to each temperature, and leave out anharmonicity and thermal expansion.", "An instability between the calculated wavevectors could be missed, as could a weak one to a uniform strain.", "The Debye temperature is that of a Debye spectrum with the same mean frequency, and can lie far from the usual one, which rests on the sound waves.", "The dispersion's lines are in the reciprocal axes of the conventional cell, and run from Γ up to the wave that doubles the primitive cell. A point with * is interpolated, which is least sure for the lowest branches, and can make a real mode imaginary. At ζ = 0 the longitudinal modes have their shift for that direction. Only the lowest and the highest modes are listed, and … stands for the rest.", "Wavevectors q are in the reciprocal axes of the conventional cell.", "The vibrations are calculated without spin–orbit coupling, which can shift them with such heavy atoms.", "The remaining notes are on the crystal's structure and ground state.", "With spin–orbit coupling a gap in r²SCAN is usually too narrow, so it needn't be nearer the real one than the gap without."], "caution": "The crystal's structure or ground state is in some doubt; see the notes after the results.", "values": {"has_imaginary_modes": false, "highest_frequency_cm-1": 973, "optical_frequencies_at_gamma_cm-1": [37, 44, 54, 55, 56, 56, 61, 68, 71, 72, 80, 84, 85, 88, 88, 90, 98, 101, 102, 106, 106, 107, 113, 115, 118, 127, 127, 127, 128, 132, 141, 142, 147, 156, 157, 157, 165, 168, 171, 171, 187, 195, 197, 197, 200, 204, 204, 207, 219, 223, 223, 232, 233, 238, 239, 240, 256, 259, 263, 263, 267, 267, 271, 280, 282, 284, 287, 291, 310, 314, 323, 323, 326, 328, 339, 340, 347, 353, 359, 362, 363, 364, 369, 371, 375, 388, 389, 393, 399, 420, 422, 426, 432, 435, 437, 444, 448, 453, 464, 473, 487, 502, 517, 546, 548, 574, 591, 608, 615, 661, 661, 669, 673, 675, 687, 691, 708, 708, 714, 724, 733, 767, 769, 793, 805, 810, 814, 819, 834, 896, 907, 943, 945, 967, 968], "frequencies_at_zone_boundary_cm-1": {"q = (1, 0, 0)": [27, 38, 43, 45, 46, 49, 50, 51, 58, 63, 68, 72, 73, 74, 80, 81, 87, 91, 92, 92, 103, 104, 104, 105, 106, 111, 117, 118, 124, 125, 127, 129, 136, 145, 145, 150, 154, 161, 162, 170, 172, 181, 187, 187, 195, 198, 198, 199, 207, 209, 212, 214, 221, 223, 226, 235, 241, 241, 249, 253, 257, 260, 262, 264, 268, 280, 282, 286, 286, 289, 295, 296, 318, 322, 325, 330, 332, 333, 346, 352, 356, 356, 369, 371, 372, 373, 380, 382, 384, 384, 393, 398, 420, 423, 427, 430, 431, 435, 444, 447, 456, 476, 487, 490, 493, 508, 548, 583, 594, 597, 620, 629, 654, 666, 666, 668, 675, 690, 711, 713, 713, 719, 719, 757, 767, 778, 781, 805, 825, 826, 840, 856, 892, 911, 940, 945, 968, 968], "q = (0, 0, 1/2)": [30, 30, 37, 37, 46, 46, 49, 49, 61, 61, 70, 70, 79, 79, 82, 82, 87, 87, 101, 101, 102, 102, 107, 107, 114, 114, 118, 118, 121, 121, 133, 133, 134, 134, 142, 142, 148, 148, 159, 159, 179, 179, 182, 182, 195, 195, 197, 197, 210, 210, 216, 216, 223, 223, 234, 234, 238, 238, 251, 251, 257, 257, 266, 266, 273, 273, 279, 279, 290, 290, 294, 294, 322, 322, 330, 330, 331, 331, 346, 346, 358, 358, 363, 363, 371, 371, 381, 381, 389, 389, 398, 398, 422, 422, 427, 427, 435, 435, 449, 449, 463, 463, 491, 491, 505, 505, 558, 558, 585, 585, 610, 610, 667, 667, 673, 673, 680, 680, 712, 712, 716, 716, 742, 742, 765, 765, 797, 797, 825, 825, 850, 850, 904, 904, 943, 943, 968, 968], "q = (1, 0, 1/2)": [30, 30, 36, 36, 46, 46, 50, 50, 59, 59, 67, 67, 77, 77, 84, 84, 88, 88, 94, 94, 103, 103, 107, 107, 112, 112, 117, 117, 125, 125, 133, 133, 142, 142, 151, 151, 152, 152, 157, 157, 168, 168, 186, 186, 197, 197, 204, 204, 207, 207, 211, 211, 217, 217, 237, 237, 249, 249, 252, 252, 258, 258, 265, 265, 271, 271, 282, 282, 288, 288, 295, 295, 316, 316, 328, 328, 332, 332, 350, 350, 358, 358, 364, 364, 375, 375, 376, 376, 388, 388, 395, 395, 423, 423, 431, 431, 435, 435, 446, 446, 462, 462, 490, 490, 514, 514, 549, 549, 607, 607, 621, 621, 659, 659, 669, 669, 683, 683, 708, 708, 720, 720, 742, 742, 782, 782, 795, 795, 817, 817, 835, 835, 901, 901, 946, 946, 968, 968], "q = (1/2, 1/2, 0)": [46, 51, 53, 53, 55, 56, 58, 60, 62, 68, 72, 75, 81, 83, 86, 89, 93, 96, 98, 103, 104, 106, 113, 114, 117, 118, 126, 127, 134, 135, 136, 137, 144, 146, 149, 155, 155, 159, 166, 168, 175, 178, 183, 193, 193, 197, 197, 204, 208, 210, 211, 212, 218, 222, 231, 231, 238, 245, 252, 257, 258, 260, 266, 268, 276, 280, 288, 288, 297, 306, 310, 313, 320, 321, 328, 332, 342, 342, 343, 348, 354, 355, 356, 359, 368, 371, 378, 378, 381, 389, 390, 395, 398, 413, 424, 428, 433, 435, 445, 446, 460, 467, 471, 479, 490, 501, 549, 555, 584, 599, 617, 628, 663, 664, 670, 673, 678, 682, 687, 688, 708, 709, 744, 768, 770, 790, 795, 796, 808, 811, 817, 820, 914, 914, 947, 948, 967, 969], "q = (1/2, 1/2, 1/2)": [50, 51, 53, 55, 55, 56, 59, 60, 63, 67, 70, 74, 78, 82, 86, 90, 92, 95, 96, 99, 103, 106, 113, 115, 120, 120, 126, 128, 132, 136, 140, 142, 145, 148, 149, 150, 153, 160, 166, 167, 179, 180, 181, 182, 191, 195, 196, 198, 210, 212, 214, 215, 224, 227, 230, 235, 235, 242, 250, 254, 259, 264, 267, 271, 272, 280, 281, 293, 301, 304, 304, 314, 321, 323, 326, 335, 337, 341, 346, 352, 355, 355, 357, 360, 369, 371, 375, 376, 382, 385, 392, 394, 407, 408, 424, 430, 431, 437, 446, 450, 456, 470, 473, 475, 492, 500, 549, 559, 584, 598, 614, 623, 663, 664, 671, 674, 676, 681, 687, 699, 707, 708, 752, 756, 772, 777, 803, 806, 809, 810, 814, 819, 909, 921, 941, 952, 966, 969]}, "dispersion_cm-1": {"(ζ, 0, 0)": {"ζ = 0": [0, 0, 0, 37, 50, 54, 55, 56, 57, 61, 68, 71, 72, 80, 84, 85, 88, "…", 907, 943, 946, 967, 968], "ζ = 1/2*": [18, 26, 32, 41, 47, 51, 51, 55, 57, 59, 68, 70, 75, 76, 82, "…", 905, 943, 945, 968, 968], "ζ = 1": [27, 38, 43, 45, 46, 49, 50, 51, 58, 63, 68, 72, 73, 74, 80, "…", 911, 940, 945, 968, 968]}, "(0, ζ, 0)": {"ζ = 0": [0, 0, 0, 37, 44, 54, 55, 56, 61, 63, 69, 71, 72, 80, 84, 85, 88, "…", 935, 943, 945, 967, 968], "ζ = 1/2*": [44, 52, 52, 54, 56, 56, 59, 64, 65, 66, 70, 71, 80, 84, 86, "…", 921, 941, 952, 966, 969], "ζ = 1": [27, 38, 43, 45, 46, 49, 50, 51, 58, 63, 68, 72, 73, 74, 80, "…", 911, 940, 945, 968, 968]}, "(0, 0, ζ)": {"ζ = 0": [0, 0, 0, 37, 50, 54, 55, 56, 61, 62, 68, 71, 72, 80, 84, 85, 88, "…", 907, 943, 945, 967, 968], "ζ = 1/4*": [17, 20, 27, 36, 48, 52, 52, 58, 59, 59, 66, 73, 75, 80, 82, 82, "…", 907, 943, 944, 968, 968], "ζ = 1/2": [30, 30, 37, 37, 46, 46, 49, 49, 61, 61, 70, 70, 79, 79, 82, 82, 87, 87, 101, 101, 102, 102, 107, 107, 114, 114, 118, 118, 121, 121, "…", 825, 825, 850, 850, 904, 904, 943, 943, 968, 968]}}, "density_of_states": {"bin_width_cm-1": 50, "percent_of_modes": [3, 11, 11, 9, 8, 9, 7, 9, 6, 4, 1, 2, 2, 5, 3, 3, 4, 0, 2, 2]}, "mean_frequency_cm-1": 356, "mean_frequency_by_element_cm-1": {"Bi": 96, "W": 197, "Te": 179, "O": 440}, "debye_temperature_of_the_mean_frequency_K": 682, "widest_gap_cm-1": 26, "branch_groups": [{"branches": 106, "range_cm-1": [0, 520], "kinetic_energy_percent": {"O": 62, "W": 16, "Bi": 11, "Te": 11}}, {"branches": 6, "range_cm-1": [546, 640], "kinetic_energy_percent": {"O": 95}}, {"branches": 20, "range_cm-1": [654, 881], "kinetic_energy_percent": {"O": 93}}, {"branches": 4, "range_cm-1": [892, 954], "kinetic_energy_percent": {"O": 96}}, {"branches": 2, "range_cm-1": [966, 973], "kinetic_energy_percent": {"O": 97}}], "zero_point_energy_meV_per_atom": 66.2, "vibrational_free_energy_meV_per_atom": {"50 K": 66, "100 K": 63, "200 K": 51, "298 K": 32, "600 K": -63, "1000 K": -245}, "vibrational_entropy_J_per_K_mol_atoms": {"50 K": 2.5, "100 K": 7.0, "200 K": 15.5, "298 K": 22.5, "600 K": 37.3, "1000 K": 49.4}, "isochoric_heat_capacity_J_per_K_mol_atoms": {"50 K": 4.3, "100 K": 9.2, "200 K": 15.6, "298 K": 19.0, "600 K": 23.0, "1000 K": 24.2}, "isochoric_specific_heat_at_298_K_J_per_g_K": 0.295, "mean_on_site_force_constant_N_per_m": {"Bi": 163, "W": 749, "Te": 432, "O": 237}, "rms_displacement_along_one_axis_at_298_K_Å": {"Bi": 0.092, "W": 0.072, "Te": 0.088, "O": 0.103}, "rms_displacement_along_one_axis_at_0_K_Å": {"Bi": 0.033, "W": 0.028, "Te": 0.035, "O": 0.06}, "rms_displacement_by_axis_at_298_K_Å": {"Bi": {"a": 0.091, "b": 0.097, "c": 0.085}, "W": {"a": 0.076, "b": 0.067, "c": 0.074}, "Te": {"a": 0.088, "b": 0.095, "c": 0.083}, "O": {"a": 0.1, "b": 0.104, "c": 0.1}}}, "structure": {"cell": {"a": 21.457, "b": 5.57, "c": 12.953, "beta": 124.2}, "sites": [["Bi", "8f", 0.2227, 0.1726, 0.3443], ["W", "4e", 0, 0.3605, 0.25], ["W", "8f", 0.1276, 0.145, 0.9646], ["Te", "8f", 0.0936, 0.303, 0.6555], ["O", "8f", 0.0436, 0.343, 0.8763], ["O", "8f", 0.0476, 0.1548, 0.3753], ["O", "8f", 0.0848, 0.4173, 0.2391], ["O", "8f", 0.1202, 0.111, 0.794], ["O", "8f", 0.1256, 0.0644, 0.0971], ["O", "8f", 0.1964, 0.3722, 0.0295], ["O", "8f", 0.1925, 0.3943, 0.7183], ["O", "8f", 0.1953, 0.1145, 0.4909]], "relaxed_in": "r²SCAN", "starting_structure": "a calculated one from the Materials Project"}, "ground_state": {"method": "r²SCAN", "program": "dft", "energy_above_hull_meV_per_atom": 0, "magnetic_order": "none"}, "notes_on_the_results": {"notes": ["The optical frequencies at Γ are without the shift of the longitudinal modes, which takes none above the highest.", "The zone's boundary is listed only where a wave doubles the cell. The softest mode there has 52% of its kinetic energy on Bi, 27% on W and 14% on O. Bi moves furthest.", "The remaining notes are on the crystal's structure and ground state.", "The ground state's band edges weren't searched for again with spin–orbit coupling, so its gap with that may be too wide.", "Without spin–orbit coupling, a wide gap in r²SCAN of an oxide of Bi is typically within about 10% of the measured edge of absorption."]}, "run_times": {"this_property": ["r²SCAN single point, 315 runs: from 32 s (46 atoms, 48 k-points) to 10 min (92 atoms, 24 k-points) on 16 vCPUs, summing to 14 h.", "r²SCAN DFPT permittivity and Born charges with their ground state (46 atoms, 24 k-points, further k-points of its own for the field's response): 56 s on 16 vCPUs (Intel Xeon).", "phonopy, phonon spectrum and thermal properties from given force constants (46 atoms): 29 s on 4 vCPUs (AMD EPYC).", "phonopy, phonon density of states from given force constants (46 atoms): 11 s on 4 vCPUs (AMD EPYC).", "phonopy, phonon dispersion from given force constants (46 atoms): 3 s on 4 vCPUs (AMD EPYC).", "Together these used 224 vCPU-hours."]}}